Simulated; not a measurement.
{"formula": "LaAsO3", "space_group": "P2_1/m", "property": "band gap under pressure", "method": {"name": "r²SCAN, from cells of slightly less and more volume with the shape and atoms relaxed, at 0 K", "program": "dft", "known_error": "In our tests of r²SCAN on nine mostly stiff crystals without moments, the gap's dE/d ln V was on average 1.0 eV from the measured one and its dE/dP 7 meV per GPa, though a soft crystal's error per GPa can be many times that."}, "notes": ["The remaining notes are on the crystal's structure and ground state.", "The gap in r²SCAN is typically 20 to 30% too narrow, by our tests."], "caution": "Some of these results are doubtful; see the notes after them.", "values": {"gap_slope_with_pressure_meV_per_GPa": -7.1, "gap_slope_with_log_volume_eV": 0.75, "least_direct_gap_slope_with_log_volume_eV": 0.73, "hydrostatic_bulk_modulus_GPa": 106}, "structure": {"cell": {"a": 4.444, "b": 5.321, "c": 6.231, "beta": 105.59}, "sites": [["La", "2e", 0.1629, 0.25, 0.2966], ["As", "2e", 0.4223, 0.25, 0.8532], ["O", "2e", 0.8272, 0.25, 0.8797], ["O", "4f", 0.3071, 0.0031, 0.6581]], "relaxed_in": "r²SCAN", "starting_structure": "a calculated one from the Materials Project"}, "ground_state": {"method": "r²SCAN", "program": "dft", "energy_above_hull_meV_per_atom": 0, "band_gap_eV": 3.18, "magnetic_order": "none"}, "notes_on_the_results": {"notes": ["With 2% less and more volume (steps of 0.02 in ln V), and the shape and atoms relaxed, the pressure changes by +2.23 and −2.01 GPa, which is a bulk modulus of 106 GPa. Each 1% of volume changes a by 0.31%, b by 0.37% and c by 0.37%, and the angles too.", "The r²SCAN gap changes by −18 meV when squeezed and by +12 meV when stretched, so dE/d ln V is 0.75 eV and dE/dP is −7.1 meV per GPa.", "The least direct gap changes by −17 meV when squeezed and by +12 meV when stretched, so its dE/d ln V is 0.73 eV and its dE/dP is −6.8 meV per GPa.", "A slope of under 1 eV in the volume is within the method's error, so even its sign is unsure."]}, "run_times": {"this_property": ["r²SCAN relaxation in a fixed cell, 7 runs (10 atoms, 270 k-points): from 8 s (2 steps) to 15 s (6 steps) on 16 vCPUs, summing to 79 s.", "r²SCAN single point with band energies, 3 runs (10 atoms, 60 k-points, bands at 73 k-points): 10 to 12 s each on 4 vCPUs (AMD EPYC), summing to 32 s.", "Together these used 23 vCPU-minutes."]}}